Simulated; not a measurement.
{"formula": "IrZnIn", "space_group": "Pmmm", "property": "plasma frequency and Fermi velocity", "method": {"name": "r²SCAN", "program": "The DFT code and BoltzTraP2 26.3.1", "known_error": "In our tests on 28 metals, its plasma frequencies missed the measured ones by 13% in the median and were mostly too high, most of all in the magnets Fe and FeSn, at 1.7 and 2.6 times the measured."}, "notes": ["BoltzTraP2 interpolated the bands from 560 irreducible k-points. The sums over the Fermi surface are at 300 K, without spin–orbit coupling. The plasma frequency is Drude's, unscreened. All electrons are taken to have one mean free path λ, which isn't calculated. Correlations that make electrons heavier are left out."], "structure": {"cell": {"a": 2.915, "b": 4.261, "c": 4.585}, "sites": [["Ir", "1a", 0, 0, 0], ["Zn", "1f", 0.5, 0.5, 0], ["In", "1d", 0.5, 0, 0.5]], "relaxed_in": "r²SCAN", "starting_structure": "a calculated one from the Alexandria database"}, "values": {"plasma_frequency_eV": 6.76, "rms_fermi_velocity_1e5_m_per_s": 11.1, "resistivity_times_mean_free_path_1e-16_ohm_m2": 12.1, "lowest_plasma_frequency_eV": 5.61, "highest_plasma_frequency_eV": 7.44, "resistivity_times_mean_free_path_along_best_axis_1e-16_ohm_m2": 10.7, "resistivity_times_mean_free_path_along_worst_axis_1e-16_ohm_m2": 16.0}, "ground_state": {"method": "r²SCAN", "program": "dft", "energy_above_hull_meV_per_atom": 9, "magnetic_order": "none"}, "notes_on_the_results": {"notes": ["The plasma frequency is 7.44 eV along c, 7.11 along b and 5.61 along a, with a root mean square of 6.76. On their own k-mesh, these sums have 0.27 states per eV and atom at the Fermi level.", "The resistivity times λ is 10.7 × 10⁻¹⁶ Ω m² along c, 10.8 along b and 16.0 along a, with a harmonic mean of 12.1."]}, "run_times": {"this_property": ["r²SCAN single point with band energies, 3 runs (3 atoms, 756 k-points): from 11 s (bands at 216 k-points) to 13 s (bands at 320 k-points) on 4 vCPUs (AMD EPYC), summing to 37 s.", "BoltzTraP2, band interpolation and Boltzmann transport, 2 runs (3 atoms, 3 bands): 6 s (216 irreducible k-points) and 6 s (560 irreducible k-points) on 4 vCPUs (AMD EPYC).", "Together these used 3.3 vCPU-minutes."]}}